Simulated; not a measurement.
{"material": "amorphous SiO₂/largely crystalline HfO₂ with an oxide layer of 50% Al and 50% Sn", "family": "dipole layers between amorphous silica and largely crystalline hafnia", "design": {"dopant": "Al", "codopant": "Sn", "share": 50}, "added_cations_1e14_per_cm2": {"Al": 3.63, "Sn": 3.63}, "method": "Learned potentials made this structure. NEP89 quenched the two films, and PET-MAD relaxed them, and then, with every mass set to 25 u, melted the middle of the stack at 5000 K, held it at 3200 K for 4.5 ps, cooled it to 1400 K in 9 ps and then to 100 K, and relaxed it. r²SCAN at 500 eV (PAW, Γ point, dipole correction) then relaxed it for up to 12 steps, towards 0.12 eV/Å. Atoms tagged 0 stayed where the potentials put them, and those tagged 2 moved as one body. The undoped stacks' and crystalline oxides' values were calculated beforehand in the DFT code, with the same PAW files. A threshold shift is the vacuum step of a blank, which is the same stack with a layer of HfO₂, less this stack's.", "check_against_measurements": "This method missed its check: for six elements, differences between mean shifts were 0.32 V off, where 0.25 was allowed and predicting no change gives 0.44. That supports a large change's direction, and not its size. The other quantities are unchecked. Measured with Al alone, in other stacks: +40 mV for each 10¹⁴/cm² (Suarez-Segovia et al., IEEE Electron Device Letters), and +0.12 V for 0.56 nm of its oxide (Zheng et al., IEEE Transactions on Electron Devices, 2022). No measured shift was compared for Sn.", "limits": "There is no silicon channel, gate metal or fixed charge, and the layer was put at the interface by hand. The potentials have no explicit long-range electrostatics. PET-MAD's energies favour large dipoles more than r²SCAN's do, so it probably exaggerates differences between layers. The slab's free faces can set its gap. The melt's height is fixed by an assumed volume for each oxide, which the added thickness mostly repeats.", "note": "This is one small glass. Its step scatters from glass to glass by 0.6 to 1.2 V, depending on the layer, so only the mean of many is a prediction. A state's shares are as the DFT code divides it among the atoms, and another division would give other shares.", "zero_of_the_shifts": "The blank only adds HfO₂ to HfO₂, which should shift nothing, yet its vacuum step lies 0.26 ± 0.05 V from that of the stack with no layer, for an unknown cause. So the zero of these shifts is unsure by about that much, and those from the blank were mostly more negative than the measured ones.", "threshold_shift_of_all_cells_V": {"mean": 0.034, "standard_error": 0.079, "cells": 118, "mean_from_the_stack_with_no_layer": 0.298}, "r2SCAN": {"vacuum_step_hafnia_less_silica_eV": -0.969, "slab_gap_eV": 2.897, "highest_filled_state_shares": {"O": 0.95, "Si": 0.0, "Hf": 0.02, "Al": 0.01, "Sn": 0.01}, "lowest_empty_state_shares": {"O": 0.58, "Si": 0.05, "Hf": 0.02, "Al": 0.01, "Sn": 0.33}, "threshold_shift_V": -0.927, "largest_force_left_eV_per_angstrom": 0.088, "dopants": {"Al": {"effective_coordination_number": 4.47, "oxygen_bond_angstrom": 1.831, "share_of_its_oxygens_on_Si": 0.44, "share_of_its_oxygens_on_Hf": 0.56}, "Sn": {"effective_coordination_number": 4.25, "oxygen_bond_angstrom": 1.985, "share_of_its_oxygens_on_Si": 0.56, "share_of_its_oxygens_on_Hf": 0.39}}, "Si_O_Si_bridges": 40, "oxygens_on_one_Si": 16, "O_O_bonds": 0}, "structure_from_the_learned_potentials": {"cell_angstrom": [10.5, 10.5, 29.0], "elements": "O O O O Si Si O Si Si Si Si O O Si O O O O Si O O O Si O O O Si Si O Si Si Si Si O O O O Si O O O Si O Si O O O O Si O O O O O O Si Si O Si O O O O O Si O O O O Si O O Hf O O O O O O O O O O O O O O Hf O Hf O Hf O O Hf O O O O O Hf Hf O Hf O O O O O Hf O Hf Hf Hf O Hf O Hf O Hf O O O O O O Hf Hf Hf O Hf O O O Hf Hf Hf O O O O Hf Hf O O Al Sn Sn O O Sn O O Al O O O O Sn O Al O O Al O O", "tags": "1110011010111111010010010010010001010111011110111000001101001110101001011121111211222112221122121211212122222221122212121212111222121121211211121111111111111111111111", "positions_angstrom": [[2.107, 0.534, 10.12], [6.129, 5.076, 14.631], [7.422, 3.853, 12.552], [1.158, 9.436, 7.249], [10.282, 9.322, 8.055], [7.139, 7.729, 11.978], [9.874, 3.085, 11.975], [3.871, 9.848, 6.563], [9.841, 6.221, 16.579], [7.702, 5.45, 6.515], [3.636, 0.264, 9.454], [4.786, 4.48, 12.439], [5.836, 2.599, 14.147], [9.48, 6.588, 13.591], [4.168, 6.734, 10.818], [3.212, 4.25, 15.416], [6.388, 6.367, 6.316], [3.021, 1.629, 15.23], [8.786, 3.986, 8.908], [4.925, 8.612, 6.393], [0.793, 6.474, 10.485], [4.45, 1.598, 8.885], [5.206, 7.167, 7.076], [8.052, 9.059, 11.6], [5.641, 7.363, 8.641], [8.546, 9.056, 5.475], [1.217, 7.292, 11.804], [4.771, 2.083, 7.372], [7.656, 3.997, 5.78], [1.216, 4.981, 9.919], [1.164, 9.407, 5.637], [3.706, 4.853, 7.972], [9.131, 0.048, 5.878], [4.902, 4.956, 9.169], [3.899, 6.18, 7.036], [7.952, 3.437, 10.145], [9.299, 10.493, 7.508], [8.301, 2.886, 11.611], [3.307, 9.939, 13.036], [0.269, 9.25, 16.994], [9.624, 7.906, 7.595], [0.928, 10.085, 10.733], [8.01, 6.844, 13.033], [8.701, 10.442, 12.214], [4.5, 9.924, 10.516], [0.422, 7.996, 5.229], [1.067, 2.872, 16.414], [6.785, 6.652, 10.772], [5.467, 6.347, 9.857], [3.931, 3.467, 7.14], [6.352, 2.299, 7.239], [4.395, 0.877, 6.328], [0.125, 0.099, 5.172], [2.744, 9.601, 5.378], [2.526, 6.743, 12.613], [2.165, 3.042, 15.218], [9.46, 7.758, 5.959], [10.302, 4.373, 9.378], [7.792, 2.586, 6.586], [8.871, 6.288, 5.739], [10.094, 5.134, 13.531], [10.308, 0.082, 11.81], [10.482, 7.591, 12.798], [8.246, 1.367, 5.596], [10.375, 3.514, 13.463], [8.867, 2.793, 7.797], [1.767, 8.759, 11.29], [2.251, 5.004, 8.67], [7.91, 5.144, 8.12], [6.036, 4.025, 13.357], [3.472, 9.816, 8.151], [10.476, 9.443, 9.613], [1.969, 6.197, 18.466], [3.354, 7.722, 18.186], [1.382, 9.466, 23.826], [8.939, 9.358, 20.079], [0.464, 10.196, 14.445], [1.458, 3.276, 13.764], [5.587, 6.017, 19.944], [6.625, 5.968, 23.828], [7.904, 0.507, 18.55], [5.46, 0.187, 17.903], [1.697, 7.716, 22.009], [9.44, 9.471, 23.776], [9.436, 5.975, 23.783], [0.362, 2.635, 20.2], [5.3, 2.356, 16.858], [5.477, 0.718, 23.397], [4.227, 4.225, 21.816], [8.069, 5.971, 22.306], [0.81, 0.448, 18.908], [6.942, 6.027, 18.497], [4.227, 0.718, 21.81], [6.952, 4.22, 22.013], [9.575, 9.302, 15.535], [6.951, 0.719, 22.012], [0.245, 5.549, 19.374], [4.183, 5.978, 23.774], [9.296, 4.777, 16.279], [0.919, 6.336, 16.744], [5.481, 4.22, 23.4], [9.535, 0.839, 19.723], [6.951, 7.72, 22.015], [4.259, 4.266, 19.654], [1.7, 0.718, 22.008], [9.479, 0.72, 21.822], [9.439, 2.469, 23.777], [6.626, 9.47, 23.828], [1.697, 4.222, 22.003], [2.815, 9.467, 22.292], [4.184, 9.471, 23.765], [1.567, 2.402, 18.581], [4.445, 0.704, 19.714], [0.234, 0.718, 23.403], [9.478, 4.222, 21.823], [5.476, 7.719, 23.401], [3.065, 9.712, 16.353], [0.235, 4.219, 23.404], [7.781, 9.768, 16.298], [0.232, 7.717, 23.407], [3.054, 2.473, 20.176], [1.381, 5.964, 23.827], [1.004, 7.963, 19.174], [1.382, 2.472, 23.82], [7.762, 4.161, 18.4], [5.495, 2.556, 19.559], [7.012, 2.282, 18.234], [2.817, 5.97, 22.295], [8.067, 9.47, 22.304], [4.184, 2.47, 23.764], [9.448, 4.041, 19.689], [6.625, 2.469, 23.824], [5.644, 9.607, 20.162], [7.881, 2.178, 16.313], [8.069, 2.469, 22.303], [9.676, 7.545, 19.694], [2.816, 2.471, 22.29], [8.189, 2.407, 20.211], [8.916, 6.963, 17.742], [9.479, 7.716, 21.822], [2.679, 4.218, 18.326], [4.676, 7.936, 19.746], [2.003, 9.468, 18.128], [4.226, 7.718, 21.812], [6.404, 7.983, 18.283], [9.582, 3.028, 16.291], [6.944, 0.997, 14.983], [5.079, 4.066, 15.954], [8.372, 10.437, 13.844], [9.565, 2.688, 14.543], [4.014, 8.576, 11.87], [9.485, 7.191, 15.162], [5.768, 8.205, 12.666], [3.407, 5.326, 11.859], [3.066, 5.953, 20.21], [2.121, 4.396, 11.122], [3.085, 9.567, 20.031], [3.104, 1.016, 18.044], [2.374, 10.312, 14.638], [9.826, 2.621, 18.069], [4.312, 0.746, 16.585], [5.309, 5.007, 17.699], [8.291, 6.01, 20.153], [6.9, 9.656, 17.883], [7.956, 1.295, 11.691], [5.273, 0.091, 15.218]]}, "structure_after_r2SCAN": {"cell_angstrom": [10.5, 10.5, 29.0], "elements": "O O O O Si Si O Si Si Si Si O O Si O O O O Si O O O Si O O O Si Si O Si Si Si Si O O O O Si O O O Si O Si O O O O Si O O O O O O Si Si O Si O O O O O Si O O O O Si O O Hf O O O O O O O O O O O O O O Hf O Hf O Hf O O Hf O O O O O Hf Hf O Hf O O O O O Hf O Hf Hf Hf O Hf O Hf O Hf O O O O O O Hf Hf Hf O Hf O O O Hf Hf Hf O O O O Hf Hf O O Al Sn Sn O O Sn O O Al O O O O Sn O Al O O Al O O", "tags": "1110011010111111010010010010010001010111011110111000001101001110101001011121111211222112221122121211212122222221122212121212111222121121211211121111111111111111111111", "positions_angstrom": [[2.095, 0.518, 10.136], [5.988, 4.786, 14.746], [7.281, 3.822, 12.559], [1.158, 9.436, 7.249], [10.282, 9.322, 8.055], [7.147, 7.689, 12.006], [9.758, 3.071, 12.114], [3.871, 9.848, 6.563], [9.637, 6.241, 16.728], [7.702, 5.45, 6.515], [3.627, 0.255, 9.466], [4.66, 4.343, 12.547], [5.822, 2.271, 13.978], [9.442, 6.552, 13.708], [4.193, 6.68, 10.839], [2.964, 4.229, 15.537], [6.388, 6.367, 6.316], [2.901, 1.588, 15.389], [8.786, 3.986, 8.908], [4.925, 8.612, 6.393], [0.812, 6.497, 10.506], [4.45, 1.598, 8.885], [5.206, 7.167, 7.076], [8.053, 9.027, 11.65], [5.641, 7.363, 8.641], [8.546, 9.056, 5.475], [1.207, 7.284, 11.857], [4.771, 2.083, 7.372], [7.656, 3.997, 5.78], [1.212, 4.999, 9.926], [1.164, 9.407, 5.637], [3.706, 4.853, 7.972], [9.131, 0.048, 5.878], [4.92, 4.95, 9.147], [3.899, 6.18, 7.036], [7.977, 3.438, 10.163], [9.299, 10.493, 7.508], [8.21, 2.87, 11.651], [3.411, 9.814, 13.217], [0.156, 9.304, 17.071], [9.624, 7.906, 7.595], [0.903, 10.084, 10.761], [7.996, 6.806, 13.082], [8.663, 10.437, 12.249], [4.447, 9.884, 10.544], [0.422, 7.996, 5.229], [0.885, 2.796, 16.573], [6.805, 6.638, 10.77], [5.482, 6.336, 9.856], [3.931, 3.467, 7.14], [6.352, 2.299, 7.239], [4.395, 0.877, 6.328], [0.125, 0.099, 5.172], [2.744, 9.601, 5.378], [2.557, 6.751, 12.618], [1.978, 2.956, 15.372], [9.46, 7.758, 5.959], [10.297, 4.397, 9.378], [7.792, 2.586, 6.586], [8.871, 6.288, 5.739], [10.022, 5.083, 13.721], [10.267, 0.081, 11.82], [10.484, 7.487, 12.881], [8.246, 1.367, 5.596], [10.213, 3.453, 13.625], [8.867, 2.793, 7.797], [1.727, 8.778, 11.385], [2.251, 5.004, 8.67], [7.91, 5.144, 8.12], [5.909, 3.791, 13.426], [3.472, 9.816, 8.151], [10.491, 9.426, 9.615], [1.706, 6.23, 18.715], [3.11, 7.745, 18.422], [1.114, 9.485, 24.046], [8.701, 9.384, 20.302], [0.53, 10.029, 14.47], [1.28, 3.125, 13.91], [5.344, 6.044, 20.126], [6.357, 5.986, 24.049], [7.786, 0.526, 18.67], [5.368, 0.326, 18.139], [1.429, 7.734, 22.229], [9.172, 9.489, 23.996], [9.169, 5.994, 24.004], [0.105, 2.652, 20.395], [5.08, 2.46, 16.998], [5.21, 0.737, 23.618], [3.959, 4.244, 22.036], [7.801, 5.99, 22.527], [0.573, 0.49, 19.056], [6.704, 6.086, 18.675], [3.959, 0.737, 22.031], [6.685, 4.239, 22.233], [9.534, 9.334, 15.576], [6.684, 0.738, 22.233], [-0.001, 5.605, 19.652], [3.915, 5.997, 23.994], [9.083, 4.807, 16.397], [0.71, 6.321, 16.963], [5.213, 4.238, 23.621], [9.321, 0.855, 19.948], [6.683, 7.738, 22.236], [4.006, 4.286, 19.898], [1.432, 0.737, 22.229], [9.211, 0.738, 22.043], [9.171, 2.488, 23.998], [6.358, 9.488, 24.049], [1.43, 4.24, 22.223], [2.547, 9.486, 22.513], [3.916, 9.489, 23.986], [1.325, 2.43, 18.772], [4.22, 0.745, 19.944], [-0.033, 0.736, 23.624], [9.21, 4.24, 22.044], [5.209, 7.738, 23.622], [2.968, 9.724, 16.584], [-0.033, 4.237, 23.625], [7.703, 9.799, 16.366], [-0.036, 7.735, 23.627], [2.8, 2.497, 20.396], [1.113, 5.983, 24.047], [0.728, 8.025, 19.326], [1.114, 2.49, 24.04], [7.488, 4.199, 18.572], [5.248, 2.61, 19.731], [6.787, 2.281, 18.406], [2.55, 5.988, 22.516], [7.799, 9.488, 22.525], [3.916, 2.489, 23.985], [9.184, 4.078, 19.89], [6.358, 2.488, 24.045], [5.37, 9.634, 20.4], [7.684, 2.174, 16.491], [7.801, 2.488, 22.524], [9.424, 7.57, 19.91], [2.548, 2.49, 22.511], [7.944, 2.416, 20.392], [8.715, 6.974, 17.899], [9.212, 7.735, 22.043], [2.456, 4.251, 18.538], [4.434, 7.966, 19.979], [1.81, 9.507, 18.312], [3.959, 7.736, 22.033], [6.237, 8.071, 18.466], [9.354, 3.056, 16.457], [6.861, 0.939, 15.094], [4.795, 4.19, 16.167], [8.35, 10.438, 13.885], [9.361, 2.668, 14.71], [4.0, 8.533, 11.914], [9.405, 7.206, 15.269], [5.765, 8.155, 12.675], [3.399, 5.289, 11.883], [2.818, 5.979, 20.436], [2.094, 4.401, 11.135], [2.832, 9.608, 20.239], [2.928, 1.046, 18.25], [2.43, 10.213, 14.784], [9.64, 2.767, 18.245], [4.174, 0.811, 16.805], [5.042, 5.201, 17.815], [8.027, 6.039, 20.35], [6.766, 9.709, 17.949], [7.91, 1.265, 11.676], [5.181, 0.08, 15.517]]}, "run_times": ["melt and quench of 2 cells with the learned potential PET-MAD, 64 runs (166 atoms): 2,218 to 4,771 s each on 4 vCPUs (AMD EPYC, Intel Xeon).", "r²SCAN relaxation, 128 runs (166 atoms): 93 to 1,556 s each on 16 vCPUs (AMD EPYC, Intel Xeon).", "HSE06 single point, 4 runs (166 atoms): 420 to 564 s each on 16 vCPUs (AMD EPYC)."]}